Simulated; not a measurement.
{"step": "COOH* → CO2* + H*", "face": "ScSi(010)", "about": "Part of a network of reactions for the thermal atomic layer deposition of ScSi on itself. The slab was cut from the crystal at rev-vdW-DF2's lattice (a = 3.975, b = 9.870, c = 3.658 Å), and is 7.6 Å thick, with its lowest 50% of atoms held and Sc and Si outermost. In rev-vdW-DF2 it had the lowest surface energy of 26 endings of 9 low-index faces that aren't polar, each in its smallest cell, at chemical potentials midway between those of the film's equilibria with its two neighbouring solids. In rev-vdW-DF2's tests of this slab with Cl, CO and an adatom, a finer k-mesh than the energies' moved an energy of adsorption by up to 0.01 eV (0.6%), a wider cell (where the site was the same) by 0.007 eV (0.3%), and more held layers by 0.02 eV (1.1%), where the percentages are of those energies' mean size. Its low work function can bring the program's warning of density in the vacuum, but 7.5 Å more vacuum moved the energies of HN(CH₃)₂, CH₃ and Br by at most 0.001 eV (0.1% of their binding).", "method": "Plane-wave PAW DFT in our DFT code. rev-vdW-DF2 made the structures and vibrations, from starts that learned potentials proposed, and r²SCAN+rVV10, optB88-vdW and RPBE are single points on those structures. optB88-vdW is close kin to rev-vdW-DF2, so their agreement shows little, and RPBE has no dispersion, so it binds large fragments too weakly. A star marks what is adsorbed. Each fragment is alone in its cell on a clean face, where a film that grows is crowded and rough. Energies are electronic, with no zero-point energy unless they say so. The slab is Sc32Si32, with its lowest 32 atoms held, in a cell of 1.16 nm² by 25 Å, with a dipole correction. Its k-mesh is 2×2 shifted for structures and 3×3 for energies, which are extrapolated from a Gaussian smearing of 0.2 eV. Each energy had a search for lower electronic states. rev-vdW-DF2's also tested for a magnet, and the other methods have spin only where it found one. Wavenumbers are with the slab held still, so by the reduced mass the stretch of a bond to one of its atoms is too low, by up to about half where that atom is much the lighter. Reactants and products are each at their lowest found, and apart, from runs that aren't among those timed here. Atoms count as bonded within 1.22 times the sum of their covalent radii plus 0.1 Å, and hollows of different stacking aren't told apart.", "search": "The learned potential PET-MAD began 18 scans and 40 guesses with the bonds half made, and refined the lowest, which it also tried at 24 other places. Another learned potential climbed from 32 copies of the lowest tops. DFT tried 4 of the lowest paths, and a lower one may exist. Moves between sites and conformers are taken to be faster than the step. One calculator jumped between all these structures, which is the likely cause of any warning on its trajectory's energy.", "known_errors": ["Against 15 barriers of small molecules on Ru, Rh, Ir and NiAl, derived from measurements (three are those of functionals that match molecular beams, one of them RPBE), the mean absolute error was 0.41 eV (46% of the mean size) in rev-vdW-DF2, 0.50 (55%) in r²SCAN+rVV10, 0.35 (39%) in optB88-vdW and 0.16 (18%) in RPBE. On average rev-vdW-DF2 put the 7 from the gas 0.56 eV (77%) too low, the 5 splittings on the surface 0.29 eV (31%) too low and the 3 recombinations 0.28 eV (22%) too high. In rev-vdW-DF2, 29 differences between them of over 0.2 eV (0.87 on average) were 58% off, and 86% had the right sign. So rev-vdW-DF2 missed our pass mark (0.2 eV and 25%, with differences under 50% off and 85% right in sign). RPBE met it. Trends between faces are barely tested. No measured case had a halogen, a precursor or a large ligand, or was on Mo or a silicide.", "A random 162 steps were searched again on PET-MAD alone, about three times as hard and from another seed. In rev-vdW-DF2 its top was over 0.1 eV lower (about 14% of a typical barrier) in 24, and that much higher in 11. Only 10 of the lower ones were converged saddles that lead to the products, and those were at most 0.5 eV lower.", "As a test of the program alone, VASP made r²SCAN+rVV10 single points on the same structures for 1099 steps of smaller fragments without spin. Its barriers differed from our DFT code's by a mean 0.004 eV (0.6% of their mean size), and by at most 0.03."], "outcome": "The top is a saddle that was converged on DFT's forces, with a negative curvature along its mode. DFT relaxations from its two sides gave the structures before and after it. Those could stop at 0.05 eV/Å, so either may be a shelf and no true minimum.", "top_above_the_reactants_eV": {"rev-vdW-DF2": 0.88, "r²SCAN+rVV10": 0.97, "optB88-vdW": 0.94, "RPBE": 1.05, "range": "0.17 eV, 18% of their mean size (0.09 eV without RPBE)"}, "reaction_energy_eV": {"rev-vdW-DF2": -1.32, "r²SCAN+rVV10": -1.35, "optB88-vdW": -1.39, "RPBE": -0.91, "range": "0.48 eV, 39% of their mean size (0.07 eV without RPBE)", "signs": "agree"}, "rates": {"about": "By transition-state theory, at kT/h over the highest in free energy of the top and the two sides, with no tunnelling, diffusion or count of equivalent paths. Where two fragments meet, a constant is per site, and is to be multiplied by both coverages. The adsorbate's atoms vibrate harmonically on a rigid slab, with imaginary modes and those under 50 cm⁻¹ raised to that, which understates the entropy of what is loosely bound.", "°C": [200, 300, 400], "forward": {"rev-vdW-DF2_zero_point_change_to_the_top_eV": -0.2, "rev-vdW-DF2_prefactor_over_the_top_at_300_°C_per_s": "2.4e+12", "log10_rate_constant_per_s": {"rev-vdW-DF2": [5.1, 6.4, 7.3], "r²SCAN+rVV10": [4.2, 5.6, 6.7], "optB88-vdW": [4.5, 5.9, 6.9], "RPBE": [3.2, 4.9, 6.1], "range": [1.9, 1.5, 1.2], "range_without_RPBE": [0.9, 0.8, 0.6]}}, "backward": {"rev-vdW-DF2_zero_point_change_to_the_top_eV": -0.04, "rev-vdW-DF2_prefactor_over_the_top_at_300_°C_per_s": "4.6e+13", "log10_rate_constant_per_s": {"rev-vdW-DF2": [-9.5, -5.4, -2.5], "r²SCAN+rVV10": [-10.7, -6.4, -3.4], "optB88-vdW": [-10.8, -6.4, -3.4], "RPBE": [-6.9, -3.3, -0.7], "range": [3.9, 3.1, 2.7], "range_without_RPBE": [1.3, 1.0, 0.9]}}}, "in_rev-vdW-DF2": {"apart": {"COOH*": "O to 1 Sc; C to 1 Sc", "H*": "H to 2 Sc", "CO2*": "O to 2 Sc (×2); C to 4 Sc and 1 Si"}, "along_the_path": {"before": {"eV_against_the_top_on_the_structures_mesh": -0.77, "parting_O3–H4_Å": 0.97, "bonded": "O to 1 Sc; C to 1 Sc"}, "top": {"eV_against_the_top_on_the_structures_mesh": 0.0, "parting_O3–H4_Å": 1.26, "bonded": "O to 1 Sc (×2); C to 2 Sc; H to 1 Sc"}, "after": {"eV_against_the_top_on_the_structures_mesh": -1.61, "parting_O3–H4_Å": 2.79, "bonded": "O to 1 Sc (×2); C to 2 Sc; H to 2 Sc and 1 Si"}}, "at_the_top": {"bonds_to_the_slab_Å": {"O1–Sc(s)": [2.21], "C2–Sc(s)": [2.24, 2.29], "O3–Sc(s)": [2.29], "H4–Sc(s)": [2.14]}, "own_bonds_Å": {"O1–C2": 1.26, "C2–O3": 1.35, "O3–H4": 1.26}, "bader_charge_e": -1.19, "bader_charges_e": {"O1": -1.17, "C2": 0.95, "O3": -1.08, "H4": 0.1}, "work_function_eV": {"clean": 2.93, "with_it": 3.65}, "d_band_centre_of_the_bonded_atoms_when_clean_eV": 1.38, "largest_move_of_a_slab_atom_Å": 0.29, "wavenumbers_cm-1": "1390i 101 143 184 255 276 336 665 736 1020 1121 1475", "structure_Å": "O1 0.00 0.00 2.34; C2 -0.70 -0.83 1.71; O3 -1.05 -2.04 2.20; H4 -0.55 -2.82 1.34; Sc(s) 0.16 0.60 0.22; Sc(s) -2.04 -1.85 0.15"}}, "run_times": ["a search for a fragment's poses with the learned potential PET-MAD (68 atoms): 520 s on 16 vCPUs (Intel Xeon).", "a search for a step's saddles with the learned potential PET-MAD (68 atoms): 1,090 s on 16 vCPUs (Intel Xeon).", "rev-vdW-DF2 search for a saddle and its ends in our DFT code, with the learned potential PET-MAD choosing the steps, 2 runs (68 atoms): 759 to 2,993 s each on 16 vCPUs (Intel Xeon).", "rev-vdW-DF2 relaxation of a slab in our DFT code (64 atoms): 66 s on 16 vCPUs (Intel Xeon).", "rev-vdW-DF2 single point on a slab in our DFT code, with a search for lower electronic states, 3 runs (64 to 68 atoms): 26 to 446 s each on 16 vCPUs (AMD EPYC, Intel Xeon).", "r²SCAN+rVV10 single point on a slab in our DFT code, with a search for lower electronic states, 2 runs (64 to 68 atoms): 99 to 145 s each on 16 vCPUs (AMD EPYC).", "optB88-vdW single point on a slab in our DFT code, with a search for lower electronic states, 2 runs (64 to 68 atoms): 34 to 50 s each on 16 vCPUs (AMD EPYC).", "RPBE single point on a slab in our DFT code, with a search for lower electronic states, 2 runs (64 to 68 atoms): 48 to 95 s each on 16 vCPUs (Intel Xeon).", "searches for saddles and their ends with a learned potential, and not DFT (68 atoms): 21 s on one shared H100.", "rev-vdW-DF2 force constants of an adsorbate by finite differences in our DFT code (68 atoms): 295 s on 16 vCPUs (AMD EPYC)."]}